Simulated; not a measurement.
{"formula": "BaClF", "space_group": "P4/nmm", "property": "relaxed structure and ground state", "method": {"name": "revPBE", "program": "dft", "in_general": "The crystal is relaxed with density functional theory in a plane-wave PAW code, using revPBE, a GGA functional, with spin. DFT starts from a learned potential's guess (PET-MAD or PET-OMat) where that lies near the starting structure, and from the starting structure too where the guess goes far. A few collinear magnetic orders are tried wherever a moment survives, and the relaxation keeps the starting symmetry unless such an order lowers it. All this is at 0 K, for perfectly ordered crystals, without zero-point energy, spin–orbit coupling, a Hubbard U or long-range dispersion forces."}, "structure": {"origin_choice": 2, "cell": {"a": 4.497, "c": 7.453}, "sites": [["Ba", "2c", 0.25, 0.25, 0.2031], ["Cl", "2c", 0.25, 0.25, 0.6464], ["F", "2a", 0.75, 0.25, 0]], "relaxed_in": "revPBE", "starting_structure": "a measured one from the Crystallography Open Database", "before_relaxation": {"space_group": "P4/nmm", "origin_choice": 2, "cell": {"a": 4.394, "c": 7.225}, "sites": [["Ba", "2c", 0.25, 0.25, 0.2049], ["Cl", "2c", 0.25, 0.25, 0.6472], ["F", "2a", 0.75, 0.25, 0]]}}, "values": {"volume_Å3_per_atom": 25.12, "density_g_per_cm3": 4.23, "formation_energy_eV_per_atom": -3.183, "band_gap_eV": 5.62, "least_direct_gap_eV": 5.62, "magnetic_order": "none"}, "measured": ["Measured at an unlisted temperature: a = 4.394 Å and c = 7.225 Å (Sauvage, Acta Crystallographica B, 1974; COD 9013891). The relaxed volume is 8.1% larger. In the measured cell, the relaxed fractional coordinates put every atom within 0.02 Å of its measured place."], "notes_on_the_results": {"notes": ["Relaxed BaClF: space group P4/nmm, 6 atoms in the primitive cell, 25.12 Å³ per atom, 4.23 g/cm³", "Neighbours: Ba has 4 F at 2.71 Å and 5 Cl (1 at 3.30 and 4 at 3.37 Å). Cl has 5 Ba (1 at 3.30 and 4 at 3.37 Å). F has 4 Ba at 2.71 Å.", "Formation energy: −3.183 eV per atom, from bcc Ba (space group Im-3m), Cl₂ molecules and F₂ molecules.", "Magnetism: no moments survive from a start with parallel spins.", "Band gap (revPBE): 5.62 eV, direct, at Γ."]}, "run_times": {"this_calculation": ["revPBE single point, 2 runs (6 atoms): 3 s (64 k-points, spin-polarised) and 3 s (294 k-points) on 4 vCPUs (AMD EPYC).", "revPBE relaxation (6 atoms, 64 k-points, 7 steps): 8 s on 4 vCPUs (AMD EPYC).", "revPBE single point with band energies, 2 runs (6 atoms, 75 k-points): 1 s (bands at 3 k-points) and 3 s (bands at 63 k-points) on 4 vCPUs (AMD EPYC).", "Together these used 72 vCPU-seconds."]}}